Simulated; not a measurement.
{"formula": "Sr2Ir3As4", "space_group": "Fmmm", "property": "optical response and colour of a metal", "method": {"name": "r²SCAN", "program": "dft", "known_error": "In our tests on 21 metals, its reflectance near 633 nm missed the measured one by 4 percentage points in the median, but by 19 to 28 in copper, TiN and AuAl₂, and in an earlier test by 38 in VN."}, "notes": ["The spectrum is that of independent particles, without local fields or spin–orbit coupling. The free electrons' damping isn't calculated, but taken as 0.1 eV. The transitions between bands are smeared by 0.1 eV, and their lifetimes, which would smooth peaks and dips, are left out.", "A reflectance is a flat surface's at normal incidence, and the colour is that of its mirror reflection in daylight. They and ε are means over polarisations. The film is free-standing and has that mean ε, and the sunlight is AM1.5G. The sphere is far smaller than the wavelength, and a value for a range is a mean over photon energy.", "The lowest plasmon is taken as the first energy at which ε₁ rises through zero with an ε₂ under 2, or under 5 if that zero is sharp. The strongest peak of energy loss can lie far higher. Over 8 eV ε₁ often grazes zero, so the plasmon can be many eV wide, and another zero could have counted. Its energy hasn't been tested against measurement."], "structure": {"cell": {"a": 5.778, "b": 10.045, "c": 13.303}, "sites": [["Sr", "8i", 0, 0, 0.3626], ["Ir", "4a", 0, 0, 0], ["Ir", "8e", 0.25, 0.25, 0], ["As", "16m", 0, 0.1621, 0.138]], "relaxed_in": "r²SCAN", "starting_structure": "a calculated one from the Alexandria database"}, "values": {"unscreened_plasma_energy_of_free_electrons_eV": 2.13, "least_unscreened_plasma_energy_over_polarisations_eV": 1.93, "polarisation_of_plasmon_and_onset": "along c", "lowest_plasmon_eV": 16.77, "interband_onset_eV": null, "reflectance_percent": {"450 nm": 47, "550 nm": 43, "633 nm": 43, "650 nm": 42}, "permittivity_at_633_nm": {"ε1": 16, "ε2": 12}, "interband_ε2": {"0.5 eV": 6.4, "0.75 eV": 3.0, "1 eV": 6.6, "1.25 eV": 8.3, "1.5 eV": 8.1, "2 eV": 13, "3 eV": 19, "5 eV": 7.9}, "colour_CIELAB": {"L*": 72, "a*": 0, "b*": -3, "C*": 3}, "sunlight_absorbed_by_an_opaque_piece_percent": 59, "daylight_through_a_10_nm_film_percent": 28, "width_of_hyperbolic_range_eV": 0.0, "absorption_of_a_small_sphere_in_water_um2_per_um3": {"400 to 700 nm": 8.6, "700 to 1350 nm": 3.2}, "mean_interband_ε2_from_800_to_2500_nm": 6.2}, "ground_state": {"method": "r²SCAN", "program": "dft", "energy_above_hull_meV_per_atom": 82, "magnetic_order": "none"}, "notes_on_the_results": {"notes": ["The free electrons' plasma energy is 2.13 eV (2.1 along a, 1.9 along b and 2.3 along c). The plasmon is given for light polarised along c, where the crystal conducts best. That polarisation's ε₁ first rises through zero at 0.59 eV, but with an ε₂ of 5.7 that is too damped to count as a plasmon. The lowest zero that is sharp, or has little loss, is the plasmon at 16.77 eV.", "Up to 8 eV, the mean ε₂ of the transitions between bands has a local peak of 19 at 2.9 eV. For light polarised along c, the ε₂ of the transitions between bands is already over 1 at 0.3 eV, the lowest energy that is looked at, so no onset is given. A clear window, in which it stays under 1 just above the plasmon, is looked for only where the plasmon lies under 5 eV.", "At 633 nm, depending on the polarisation, it reflects 46% along a, 43% along b and 39% along c, a contrast of 7 points.", "Between 0.5 and 5 eV, a small sphere of it in water absorbs with its most prominent peak at 4.47 eV, where its cross-section for each volume is 64 μm² per μm³ and ε is −2.8 + 5.5i for the polarisation that absorbs most. The sphere's plasmon needs ε₁ near −3.5 and a small ε₂.", "From 3.09 eV to 4.94 eV, ε₁ is negative for one polarisation and positive for another, and that is the widest of several such stretches. But to count as hyperbolic it has to be larger in size than ε₂ in both, and no such range is 0.05 eV wide. Within that stretch it comes nearest at 3.73 eV, where ε is −2.5 + 11i along a, −6.6 + 14i along b and 5.6 + 12i along c."]}, "run_times": {"this_property": ["r²SCAN single point with independent-particle optics (9 atoms, 384 k-points, 192-point k-mesh for the optics, 148 bands, k·p interpolation between the k-points): 91 s on 4 vCPUs (AMD EPYC)."]}}